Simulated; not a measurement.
{"formula": "MgNb2O6", "space_group": "P4_2/mnm", "property": "phonon spectrum", "method": {"name": "harmonic phonons by finite displacements in r²SCAN", "program": "Our DFT code for the forces and phonopy 4.13 for the interpolation, with our own scripts for the force constants and sums", "known_error": "In our tests of r²SCAN, 11 of 136 crystals with a measured structure had an imaginary mode, and in 7 crystals whose lowest mode was at 20i to 73i cm⁻¹, VASP's lay within 9 cm⁻¹ of it."}, "notes": ["The force constants are from frozen waves at 8 distinct wavevectors, on a superlattice that is at least 13 Å across.", "The LO–TO splitting is from Born charges and ε∞ found by perturbation theory in our DFT code with r²SCAN.", "The zone's boundary is listed only where a wave doubles the cell.", "The dispersion's lines are in the reciprocal axes of the conventional cell, and run from Γ up to the wave that doubles the primitive cell. A point with * is interpolated, which is least sure for the lowest branches, and can make a real mode imaginary. At ζ = 0 the longitudinal modes have their shift for that direction.", "A negative frequency is an imaginary one.", "The remaining notes are on the crystal's structure and ground state.", "The gap in r²SCAN is typically 20 to 30% too narrow, by our tests."], "caution": "Some of these results are doubtful; see the notes after them.", "values": {"has_imaginary_modes": true, "most_imaginary_frequency_cm-1": -112, "most_imaginary_at": "Z", "highest_frequency_cm-1": 864, "optical_frequencies_at_gamma_cm-1": [-109, -109, 133, 156, 167, 167, 178, 178, 189, 189, 200, 207, 237, 256, 256, 271, 283, 283, 303, 303, 320, 323, 331, 331, 367, 379, 394, 398, 398, 421, 421, 425, 426, 440, 440, 463, 497, 497, 510, 510, 534, 538, 553, 553, 561, 578, 684, 701, 722, 832, 864], "frequencies_at_zone_boundary_cm-1": {"Z": [-112, -112, 60, 60, 96, 96, 148, 148, 150, 150, 203, 203, 212, 212, 229, 229, 253, 253, 276, 276, 301, 301, 310, 310, 322, 322, 393, 393, 410, 410, 413, 413, 421, 421, 445, 445, 449, 449, 467, 467, 522, 522, 531, 531, 553, 553, 570, 570, 689, 689, 735, 735, 860, 860], "M": [-107, -107, 62, 62, 110, 110, 141, 141, 156, 156, 236, 236, 246, 246, 254, 254, 298, 298, 301, 301, 306, 306, 318, 318, 327, 327, 341, 341, 360, 360, 366, 366, 380, 380, 435, 435, 444, 444, 457, 457, 474, 474, 513, 513, 529, 529, 573, 573, 675, 675, 795, 795, 811, 811], "A": [-100, -100, 62, 62, 127, 127, 160, 160, 174, 174, 227, 227, 236, 236, 248, 248, 258, 258, 271, 271, 301, 301, 318, 318, 354, 354, 363, 363, 373, 373, 375, 375, 395, 395, 422, 422, 449, 449, 468, 468, 474, 474, 483, 483, 538, 538, 571, 571, 673, 673, 796, 796, 810, 810], "X": [-80, -80, 119, 119, 153, 153, 161, 161, 170, 170, 189, 189, 231, 231, 246, 246, 257, 257, 280, 280, 296, 296, 302, 302, 348, 348, 358, 358, 390, 390, 396, 396, 408, 408, 415, 415, 432, 432, 489, 489, 508, 508, 531, 531, 540, 540, 622, 622, 661, 661, 790, 790, 831, 831], "R": [-69, -69, 98, 98, 152, 152, 153, 153, 187, 187, 205, 205, 230, 230, 231, 231, 240, 240, 277, 277, 291, 291, 315, 315, 330, 330, 369, 369, 392, 392, 407, 407, 413, 413, 421, 421, 432, 432, 493, 493, 500, 500, 521, 521, 549, 549, 618, 618, 661, 661, 797, 797, 823, 823]}, "dispersion_cm-1": {"(ζ, 0, 0)": {"ζ = 0": [-109, -109, 0, 0, 0, 133, 156, 167, 173, 178, 189, 189, 200, 207, 237, 255, 255, 271, 278, 283, 303, 303, 318, 320, 323, 331, 367, 377, 379, 394, 398, 398, 421, 421, 425, 426, 440, 463, 464, 497, 510, 510, 534, 538, 553, 553, 561, 578, 684, 701, 722, 811, 832, 864], "ζ = 1/4*": [-83, -81, 61, 98, 116, 147, 153, 154, 177, 180, 190, 194, 212, 215, 223, 242, 262, 264, 284, 284, 292, 302, 311, 312, 322, 348, 361, 373, 384, 392, 406, 408, 409, 416, 416, 428, 433, 435, 477, 493, 506, 508, 516, 529, 546, 559, 596, 596, 674, 686, 745, 810, 822, 855], "ζ = 1/2": [-80, -80, 119, 119, 153, 153, 161, 161, 170, 170, 189, 189, 231, 231, 246, 246, 257, 257, 280, 280, 296, 296, 302, 302, 348, 348, 358, 358, 390, 390, 396, 396, 408, 408, 415, 415, 432, 432, 489, 489, 508, 508, 531, 531, 540, 540, 622, 622, 661, 661, 790, 790, 831, 831]}, "(ζ, ζ, 0)": {"ζ = 0": [-109, -109, 0, 0, 0, 133, 156, 167, 173, 178, 189, 189, 200, 207, 237, 255, 255, 271, 278, 283, 303, 303, 318, 320, 323, 331, 367, 377, 379, 394, 398, 398, 421, 421, 425, 426, 440, 463, 464, 497, 510, 510, 534, 538, 553, 553, 561, 578, 684, 701, 722, 811, 832, 864], "ζ = 1/4": [-108, -81, 56, 83, 141, 143, 160, 164, 167, 173, 184, 222, 228, 229, 231, 253, 256, 273, 279, 280, 282, 299, 308, 308, 339, 350, 364, 369, 375, 384, 389, 393, 397, 412, 413, 434, 437, 442, 453, 483, 511, 514, 519, 519, 546, 549, 562, 614, 659, 686, 767, 813, 813, 839], "ζ = 1/2": [-107, -107, 62, 62, 110, 110, 141, 141, 156, 156, 236, 236, 246, 246, 254, 254, 298, 298, 301, 301, 306, 306, 318, 318, 327, 327, 341, 341, 360, 360, 366, 366, 380, 380, 435, 435, 444, 444, 457, 457, 474, 474, 513, 513, 529, 529, 573, 573, 675, 675, 795, 795, 811, 811]}, "(0, 0, ζ)": {"ζ = 0": [-109, -109, 0, 0, 0, 133, 156, 167, 167, 178, 178, 189, 189, 200, 207, 255, 255, 271, 283, 283, 303, 303, 320, 323, 331, 331, 367, 376, 394, 398, 398, 421, 421, 425, 426, 440, 440, 463, 497, 497, 510, 510, 524, 538, 553, 553, 561, 578, 684, 701, 722, 742, 857, 864], "ζ = 1/4*": [-111, -111, 37, 37, 80, 129, 129, 137, 167, 172, 186, 186, 215, 215, 237, 237, 239, 251, 295, 296, 296, 303, 303, 306, 328, 328, 380, 388, 401, 404, 404, 421, 421, 422, 432, 442, 442, 458, 482, 482, 518, 518, 526, 536, 553, 553, 564, 575, 685, 696, 727, 740, 858, 863], "ζ = 1/2": [-112, -112, 60, 60, 96, 96, 148, 148, 150, 150, 203, 203, 212, 212, 229, 229, 253, 253, 276, 276, 301, 301, 310, 310, 322, 322, 393, 393, 410, 410, 413, 413, 421, 421, 445, 445, 449, 449, 467, 467, 522, 522, 531, 531, 553, 553, 570, 570, 689, 689, 735, 735, 860, 860]}}, "density_of_states": {"bin_width_cm-1": 50, "percent_of_modes": [0, 2, 6, 9, 9, 10, 9, 10, 12, 6, 8, 4, 1, 4, 0, 3, 4, 0], "percent_imaginary": 3.7}, "mean_frequency_cm-1": null, "zero_point_energy_meV_per_atom": null, "vibrational_entropy_J_per_K_mol_atoms": null, "isochoric_heat_capacity_J_per_K_mol_atoms": null}, "measured": ["Measured on MgNb2O6 (Pbcn): highest zone-centre phonon 906.8 cm⁻¹ (powder, doped, Raman)."], "structure": {"cell": {"a": 4.728, "c": 9.184}, "sites": [["Mg", "2a", 0, 0, 0], ["Nb", "4e", 0, 0, 0.3322], ["O", "4f", 0.3107, 0.3107, 0], ["O", "8j", 0.298, 0.298, 0.3247]], "relaxed_in": "r²SCAN", "starting_structure": "a guess, made by putting other elements into another crystal's structure, and relaxing or resizing it with learned potentials"}, "ground_state": {"method": "r²SCAN", "program": "our DFT code", "energy_above_hull_meV_per_atom": 36, "magnetic_order": "none"}, "notes_on_the_results": {"notes": ["There are imaginary modes at 8 of the 8 wavevectors that were calculated. The lowest calculated mode is 112i cm⁻¹ at Z. It has 87% of its kinetic energy on Nb and 12% on O, and moves the atoms mostly perpendicular to c. Nb moves furthest. So the crystal would distort at 0 K, unless zero-point motion prevents it. Heat can make such a structure stable, which harmonic phonons can't show.", "The optical frequencies at Γ are without the shift of the longitudinal modes, which takes none above the highest.", "The sums over the modes don't count as values, since they need every mode to be real. With every imaginary mode, which is 3.7% of all, taken as a real one of the same size, the sums over the zone give a mean frequency of 375 cm⁻¹, a zero-point energy of 69.7 meV per atom, and at 298 K an entropy of 17.8 and a heat capacity of 18.7 J/(K·mol of atoms). The lowest gap in the spectrum runs from 622 to 658 cm⁻¹.", "The remaining notes are on the crystal's structure and ground state.", "The crystal lies 36 meV per atom above another structure of this formula, a measured one (COD 9012222) in space group Pbcn."]}, "run_times": {"this_property": ["Our DFT code, r²SCAN single point, 11 runs (18 atoms, 64 k-points): 13 to 25 s each on 4 vCPUs (AMD EPYC), summing to 3.9 min.", "Our DFT code, r²SCAN single point, 49 runs: from 15 s (36 atoms, 32 k-points) to 89 s (72 atoms, 16 k-points) on 16 vCPUs (AMD EPYC), summing to 22 min.", "Our DFT code, r²SCAN DFPT permittivity and Born charges with their ground state (18 atoms, 64 k-points, further k-points of its own for the field's response): 14 s on 16 vCPUs (AMD EPYC).", "phonopy, phonon spectrum and thermal properties from given force constants (18 atoms): 7 s on 4 vCPUs (Intel Xeon).", "phonopy, phonon density of states from given force constants (18 atoms): 2 s on 4 vCPUs (Intel Xeon).", "phonopy, phonon dispersion from given force constants (18 atoms): 2 s on 4 vCPUs (Intel Xeon).", "Together these used 6.2 vCPU-hours."]}}